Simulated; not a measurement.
{"formula": "PbF2", "space_group": "Fm-3m", "property": "the optical frequencies, with the atoms that move in each", "method": {"name": "lattice dynamics at Γ, starting from the crystal as relaxed in optB88-vdW", "program": "VASP 6.6.1", "run_in": "optB88-vdW", "as_run": ["VASP calculated the vibrations at Γ from displacements in optB88-vdW, for the relaxed crystal."], "in_general": "The harmonic frequencies at the zone centre of the primitive cell are calculated in the ground state's own method and magnetic order, for a metal or an insulator. They leave out the longitudinal shift, anharmonicity and the rest of the zone, so they can't show that a crystal is stable. Against 15 or more crystals' measurements, r²SCAN's and HSE06's highest frequency was typically 2 or 3% off, more if soft. Our DFT code gives the force constants, or VASP the forces on displaced atoms, from which our own scripts take them. The scripts impose the crystal's symmetry and the acoustic sum rule, and find the modes."}, "notes": ["VASP calculated the vibrations at Γ from displacements in optB88-vdW, for the relaxed crystal."], "values": {"lowest_optical_vibration_at_Γ_in_cm⁻¹": 115, "highest_vibration_at_Γ_without_the_longitudinal_shift_in_cm⁻¹": 249}, "structure": {"cell": {"a": 5.956}, "sites": [["Pb", "4a", 0, 0, 0], ["F", "8c", 0.25, 0.25, 0.25]], "relaxed_in": "optB88-vdW", "starting_structure": "a measured one from the Crystallography Open Database"}, "notes_on_the_results": {"notes": ["Optical vibrations at Γ in cm⁻¹, each with the element that has the largest share of its kinetic energy: 115 (×3, 85% F), 249 (×3, 100% F). In a polar crystal these are the transverse frequencies.", "Each element's frequency in cm⁻¹, if one of its atoms moved in every primitive cell, all in step, with the other atoms held, as a root mean square over sites and directions: Pb 45 and F 191. The root mean square of all the frequencies at Γ, with the three acoustic ones as zero, is 158 cm⁻¹."]}, "run_times": {"this_calculation": ["VASP, optB88-vdW forces in one displaced cell for Γ phonons, 2 runs (3 atoms, 6×6×6 k-mesh): 33 to 40 s each on 16 vCPUs (AMD EPYC)."]}}